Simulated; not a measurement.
{"formula": "LiPrO2", "space_group": "P2_1/c", "property": "phonon spectrum", "method": {"name": "harmonic phonons by finite displacements in r²SCAN", "program": "Our DFT code for the forces and phonopy 4.13 for the interpolation, with our own scripts for the force constants and sums", "known_error": "In our tests of r²SCAN on insulators without moments, the highest optical frequency at Γ, without any longitudinal shift, was typically 1.3% from the measured one (91 crystals) and the entropy at 298 K 1.2% (62), with nine in ten within about 6 and 4%, but one soft polar mode was 30% too low."}, "notes": ["The force constants are from frozen waves at 8 distinct wavevectors, on a superlattice that is at least 11 Å across.", "The LO–TO splitting is from Born charges and ε∞ found by perturbation theory in our DFT code with r²SCAN.", "The optical frequencies at Γ are without the shift of the longitudinal modes.", "The sums over the modes are given whether or not the crystal survives to each temperature, and leave out anharmonicity and thermal expansion.", "The sums also lack the part of the 4f electrons that are held in the core.", "An instability between the calculated wavevectors could be missed, as could a weak one to a uniform strain.", "The Debye temperature is that of a Debye spectrum with the same mean frequency, and can lie far from the usual one, which rests on the sound waves.", "The dispersion's lines are in the reciprocal axes of the conventional cell, and run from Γ up to the wave that doubles the primitive cell. A point with * is interpolated, which is least sure for the lowest branches, and can make a real mode imaginary. At ζ = 0 the longitudinal modes have their shift for that direction.", "Wavevectors q are in the reciprocal axes of the conventional cell.", "Our tests of these vibrations against measurement had no crystal with a partly filled 4f shell in the core.", "The remaining notes are on the crystal's structure and ground state.", "Pr is calculated as trivalent, with its 4f electrons held in the core, so their moment and levels are left out. Its PAW file is pslibrary's, regenerated with an added f projector that was set by agreement with VASP.", "Pr's filled 4f level can really lie above the anions' bands, and narrow the gap greatly.", "The gap in r²SCAN is usually too narrow, unless a real 4f level lies inside it."], "caution": "The crystal's structure or ground state is in some doubt; see the notes after the results.", "values": {"has_imaginary_modes": false, "highest_frequency_cm-1": 667, "optical_frequencies_at_gamma_cm-1": [110, 115, 123, 130, 130, 143, 158, 159, 182, 204, 211, 229, 245, 255, 258, 260, 266, 278, 282, 286, 296, 302, 307, 346, 347, 353, 358, 365, 370, 378, 415, 430, 438, 448, 448, 463, 472, 482, 513, 521, 526, 563, 569, 574, 580], "highest_longitudinal_frequency_at_gamma_cm-1": 667, "frequencies_at_zone_boundary_cm-1": {"q = (1/2, 0, 0)": [65, 86, 97, 104, 125, 130, 133, 140, 143, 148, 165, 166, 215, 219, 240, 244, 253, 261, 263, 266, 266, 276, 276, 295, 303, 326, 336, 349, 356, 362, 385, 398, 401, 421, 433, 438, 438, 453, 454, 472, 492, 530, 532, 564, 567, 576, 577, 617], "q = (0, 1/2, 0)": [73, 73, 84, 84, 131, 131, 136, 136, 151, 151, 165, 165, 219, 219, 234, 234, 258, 258, 260, 260, 273, 273, 299, 299, 322, 322, 342, 342, 360, 360, 382, 382, 411, 411, 434, 434, 452, 452, 473, 473, 492, 492, 503, 503, 575, 575, 642, 642], "q = (1/2, 1/2, 0)": [75, 75, 102, 102, 118, 118, 151, 151, 161, 161, 168, 168, 226, 226, 242, 242, 254, 254, 264, 264, 266, 266, 306, 306, 322, 322, 337, 337, 365, 365, 382, 382, 397, 397, 431, 431, 449, 449, 453, 453, 497, 497, 527, 527, 584, 584, 616, 616], "q = (0, 0, 1/2)": [79, 79, 85, 85, 112, 112, 134, 134, 143, 143, 172, 172, 211, 211, 237, 237, 257, 257, 280, 280, 295, 295, 306, 306, 338, 338, 356, 356, 364, 364, 369, 369, 399, 399, 426, 426, 467, 467, 484, 484, 512, 512, 533, 533, 566, 566, 581, 581], "q = (0, 1/2, 1/2)": [90, 90, 98, 98, 115, 115, 130, 130, 152, 152, 165, 165, 221, 221, 226, 226, 265, 265, 276, 276, 311, 311, 313, 313, 334, 334, 364, 364, 364, 364, 388, 388, 394, 394, 418, 418, 463, 463, 465, 465, 486, 486, 493, 493, 591, 591, 614, 614], "q = (1/2, 0, 1/2)": [92, 92, 99, 99, 120, 120, 134, 134, 151, 151, 167, 167, 216, 216, 237, 237, 267, 267, 278, 278, 283, 283, 314, 314, 324, 324, 333, 333, 379, 379, 384, 384, 392, 392, 410, 410, 445, 445, 466, 466, 513, 513, 552, 552, 567, 567, 588, 588], "q = (1/2, 1/2, 1/2)": [93, 93, 106, 106, 114, 114, 122, 122, 166, 166, 172, 172, 218, 218, 240, 240, 264, 264, 284, 284, 302, 302, 319, 319, 345, 345, 353, 353, 364, 364, 368, 368, 392, 392, 402, 402, 434, 434, 463, 463, 508, 508, 510, 510, 588, 588, 604, 604]}, "dispersion_cm-1": {"(ζ, 0, 0)": {"ζ = 0": [0, 0, 0, 110, 115, 123, 130, 130, 143, 158, 159, 182, 209, 211, 229, 252, 255, 260, 266, 274, 282, 286, 296, 302, 307, 346, 347, 353, 358, 365, 370, 378, 383, 415, 439, 444, 448, 463, 472, 482, 493, 513, 526, 563, 569, 572, 580, 620], "ζ = 1/4*": [40, 52, 87, 110, 114, 121, 126, 136, 143, 157, 160, 175, 210, 215, 233, 248, 257, 261, 269, 270, 277, 283, 291, 295, 305, 313, 342, 351, 358, 365, 388, 390, 407, 408, 433, 438, 450, 451, 457, 466, 512, 519, 528, 563, 568, 573, 578, 618], "ζ = 1/2": [65, 86, 97, 104, 125, 130, 133, 140, 143, 148, 165, 166, 215, 219, 240, 244, 253, 261, 263, 266, 266, 276, 276, 295, 303, 326, 336, 349, 356, 362, 385, 398, 401, 421, 433, 438, 438, 453, 454, 472, 492, 530, 532, 564, 567, 576, 577, 617]}, "(0, ζ, 0)": {"ζ = 0": [0, 0, 0, 110, 115, 123, 130, 130, 143, 158, 159, 182, 204, 211, 229, 245, 255, 258, 260, 278, 282, 287, 296, 300, 307, 337, 347, 353, 355, 365, 370, 374, 415, 425, 430, 439, 448, 448, 472, 482, 484, 513, 521, 526, 569, 574, 580, 667], "ζ = 1/4*": [38, 47, 85, 102, 104, 127, 131, 135, 141, 157, 160, 180, 212, 215, 230, 245, 251, 257, 259, 274, 276, 284, 289, 312, 314, 320, 341, 350, 353, 360, 377, 392, 410, 424, 425, 433, 444, 458, 473, 476, 486, 507, 509, 515, 568, 573, 612, 661], "ζ = 1/2": [73, 73, 84, 84, 131, 131, 136, 136, 151, 151, 165, 165, 219, 219, 234, 234, 258, 258, 260, 260, 273, 273, 299, 299, 322, 322, 342, 342, 360, 360, 382, 382, 411, 411, 434, 434, 452, 452, 473, 473, 492, 492, 503, 503, 575, 575, 642, 642]}, "(0, 0, ζ)": {"ζ = 0": [0, 0, 0, 110, 115, 123, 130, 130, 143, 158, 159, 186, 205, 211, 229, 251, 255, 260, 266, 266, 282, 285, 296, 302, 307, 346, 347, 353, 358, 365, 370, 378, 415, 428, 439, 448, 448, 463, 472, 482, 513, 521, 526, 542, 563, 569, 580, 587], "ζ = 1/4*": [40, 46, 77, 105, 113, 115, 126, 127, 149, 156, 164, 172, 206, 228, 236, 240, 258, 262, 262, 278, 290, 293, 302, 307, 311, 327, 339, 359, 359, 366, 372, 382, 408, 422, 428, 437, 461, 464, 477, 478, 516, 520, 524, 540, 564, 568, 579, 585], "ζ = 1/2": [79, 79, 85, 85, 112, 112, 134, 134, 143, 143, 172, 172, 211, 211, 237, 237, 257, 257, 280, 280, 295, 295, 306, 306, 338, 338, 356, 356, 364, 364, 369, 369, 399, 399, 426, 426, 467, 467, 484, 484, 512, 512, 533, 533, 566, 566, 581, 581]}}, "density_of_states": {"bin_width_cm-1": 40, "percent_of_modes": [0, 2, 9, 9, 4, 7, 10, 9, 8, 8, 7, 8, 6, 3, 6, 3, 0]}, "mean_frequency_cm-1": 321, "mean_frequency_by_element_cm-1": {"Li": 412, "Pr": 147, "O": 362}, "debye_temperature_of_the_mean_frequency_K": 615, "widest_gap_cm-1": 17, "branch_groups": [{"branches": 12, "range_cm-1": [0, 186], "kinetic_energy_percent": {"Pr": 87}}, {"branches": 36, "range_cm-1": [203, 667], "kinetic_energy_percent": {"O": 65, "Li": 31}}], "zero_point_energy_meV_per_atom": 59.6, "vibrational_free_energy_meV_per_atom": {"50 K": 59, "100 K": 58, "200 K": 49, "298 K": 32, "600 K": -58, "1000 K": -234}, "vibrational_entropy_J_per_K_mol_atoms": {"50 K": 1.2, "100 K": 4.7, "200 K": 13.0, "298 K": 20.3, "600 K": 35.8, "1000 K": 48.0}, "isochoric_heat_capacity_J_per_K_mol_atoms": {"50 K": 2.7, "100 K": 8.0, "200 K": 16.2, "298 K": 20.1, "600 K": 23.5, "1000 K": 24.4}, "isochoric_specific_heat_at_298_K_J_per_g_K": 0.446, "mean_on_site_force_constant_N_per_m": {"Li": 78, "Pr": 230, "O": 134}, "rms_displacement_along_one_axis_at_298_K_Å": {"Li": 0.119, "Pr": 0.065, "O": 0.08}, "rms_displacement_along_one_axis_at_0_K_Å": {"Li": 0.085, "Pr": 0.031, "O": 0.057}, "rms_displacement_by_axis_at_298_K_Å": {"Li": {"a": 0.098, "b": 0.09, "c": 0.153}, "Pr": {"a": 0.066, "b": 0.063, "c": 0.068}, "O": {"a": 0.079, "b": 0.078, "c": 0.084}}}, "structure": {"cell": {"a": 5.813, "b": 6.146, "c": 5.827, "beta": 102.26}, "sites": [["Li", "4e", 0.1638, 0.1418, 0.1888], ["Pr", "4e", 0.2989, 0.57, 0.1984], ["O", "4e", 0.0733, 0.6305, 0.7961], ["O", "4e", 0.4084, 0.2386, 0.9838]], "relaxed_in": "r²SCAN", "starting_structure": "a calculated one from the Materials Project"}, "ground_state": {"method": "r²SCAN", "program": "our DFT code", "energy_above_hull_meV_per_atom": 0, "magnetic_order_without_4f_moments": "none"}, "notes_on_the_results": {"notes": ["The zone's boundary is listed only where a wave doubles the cell. The softest mode there has 84% of its kinetic energy on Pr and 11% on O, and moves the atoms mostly along c.", "The remaining notes are on the crystal's structure and ground state.", "Learned potentials relaxed some other structures of this formula and put them higher, and DFT didn't calculate them, so one may still be lower."]}, "run_times": {"this_property": ["Our DFT code, r²SCAN single point, 25 runs (16 atoms, 4×4×4 k-mesh): 16 to 21 s each on 4 vCPUs (AMD EPYC), summing to 7.9 min.", "Our DFT code, r²SCAN single point, 84 runs (32 atoms, 32 k-points): 7 to 15 s each on 16 vCPUs (AMD EPYC), summing to 16 min.", "Our DFT code, r²SCAN DFPT permittivity and Born charges with their ground state (16 atoms, 48 k-points, 4×4×4 k-mesh for the field's response in a reduced basis, 128-point k-mesh for the sum of the electric susceptibility): 73 s on 16 vCPUs (AMD EPYC).", "phonopy, phonon spectrum and thermal properties from given force constants (16 atoms): 4 s on 4 vCPUs (AMD EPYC).", "phonopy, phonon density of states from given force constants (16 atoms): 2 s on 4 vCPUs (AMD EPYC).", "phonopy, phonon dispersion from given force constants (16 atoms): 2 s on 4 vCPUs (AMD EPYC).", "Together these used 5.2 vCPU-hours."]}}